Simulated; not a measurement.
{"what": "The passage of one Xe atom from the gas through graphene with no defect.", "series": ["Gases through graphene with no defect (the gas changes)", "Xe through openings in graphene (the opening changes)", "Xe through sheets with no defect (the sheet changes)"], "method": "Plane-wave PAW DFT in VASP 6.6.1, with Gaussian smearing of 0.05 eV, and a correction of the energy for the cell's dipole. Structures, and every value that names no other method, are from r²SCAN+rVV10 on a shifted 2×2 k-mesh, at its own lattice constant. Structures, paths and vibrations are on quicker settings (450 eV, coarser grids and softer datasets), and the values under energies are single points at 500 eV. At each minimum and top the next lower total moment was tried too. So was the next higher, if the free guest and the empty sheet have that much, if moments were opposed, or if the gap for turning a spin was under 1.2 eV. Where a low-lying state had two or more unpaired electrons on separate atoms, one start with those opposed was tried as well. The values of HSE06+D3(BJ), rev-vdW-DF2, RPBE+D3(0) are single points at those structures, from r²SCAN+rVV10's lowest spin state and any of another total within 0.4 eV, and not their own minima or saddles. D3 is added by the library dftd3, with no three-body term. Each value under energies includes the change that r²SCAN+rVV10 gave on a shifted 4×4 k-mesh. The periodic cell is neutral, with one guest, and the sheet free-standing, with no substrate or field. Spin is collinear, with no spin–orbit coupling. Energies are static, with no zero-point or thermal terms, except where they say so.", "search": "The learned potential PET-MAD-S 1.6 proposed the structures. It relaxed the gas from 36 random places and turns within the sheet, each at a fixed height and within 1.9 Å of the cell's middle, and from ten above it. From 4 of the lowest of those in which the gas and the sheet stayed whole, it pulled the gas out to both sides, which gave 4 whole ways through. r²SCAN+rVV10 followed the lowest from end to end, by our own optimiser: each image was relaxed across the path, with a spring to its proposed place, and the saddles of any highest humps were then converged with no spring. A saddle's order was tested only in the gas's own vibrations. Minima were relaxed in r²SCAN+rVV10 with every atom free and the cell fixed. No way was tried on which the gas comes out in pieces or changes atoms with the sheet, and reactions weren't searched for, so a lower route or minimum may exist.", "lab_check": "This kind missed four of its five marks against measurements, in r²SCAN+rVV10, one of them only for want of two rates. The barriers out of bilayer silica's cage for Ar, Kr and Xe are 1% under, 11% over and 22% over those that we infer from release temperatures on Ru (Zhong et al., Adv. Funct. Mater. 29, 1806583), so their rise from Ar to Xe is 57% too steep. Ten wells on graphene are 19% deeper in all than values scaled from graphite's, and neon's twice as deep. Three wells' heights are within 4%. Of twelve measured limits on rates through perfect sheets, ten are met, and for two we have no rate. We found no measured barrier for a known vacancy, boundary or hole, so those are unchecked.", "known_errors": "The search can miss a lower path or minimum. Eight random cases were searched again, harder and from another seed: seven gave the same within 2 meV, and one a top 16% higher. In cells 1.8 times as large, three cases on graphene and h-BN had tops and wells within 7%. The other functionals are at the main one's lattice constant, so part of their spread is strain. In graphene and h-BN, RPBE gains about 0.8 eV for each Å by which the sheet's bonds lengthen in all, which can be most of a low barrier, and rev-vdW-DF2 a third of that. On the chalcogenides that turns the relaxations' noise into up to 0.01 eV, or all of helium's well. ", "definitions": "Energies count from the free, relaxed gas and the empty sheet, unless they say otherwise. The path runs from above the sheet to below it. A height is that of the gas's centre of mass over the sheet's middle plane, as that lies about the opening. A well is a minimum in which the gas is whole, and none of its atoms lies within 1.2 times their covalent radii's sum of one of the sheet's. A minimum that fails that test counts as bonded, but for a noble gas's. The energy that is simply called the well's is that of the lowest before the path's first hump, or where the faces are alike, of any deeper one after its last, whose mirror image would come first. One within the opening is any between the first and last humps, and can lie outside the sheet. The contacts are the shortest, and the tightest for the atoms' covalent radii, and needn't be whole shells. An element's widening is the mean move, away from the gas and within the sheet's plane, of its atom that is nearest to the gas and any up to 0.3 Å further.", "empty_sheet": {"cell": "C72", "lattice_constant_A": 2.456, "faces_are_alike": true, "widest_straight_channel_radius_to_the_nuclei_A": 1.42, "buckling_A": 0.02, "cell_moment_muB": 0}, "free_gas": {"moment_muB": 0}, "energies": {"top_over_the_free_gas_eV": {"r²SCAN+rVV10": 20.22, "HSE06+D3(BJ)": 20.86, "rev-vdW-DF2": 19.12, "RPBE+D3(0)": 19.05}, "well_over_the_free_gas_eV": {"r²SCAN+rVV10": -0.154, "HSE06+D3(BJ)": -0.196, "rev-vdW-DF2": -0.152, "RPBE+D3(0)": -0.145}, "top_over_the_well_eV": {"r²SCAN+rVV10": 20.37, "HSE06+D3(BJ)": 21.06, "rev-vdW-DF2": 19.27, "RPBE+D3(0)": 19.2}}, "agreement": {"top_over_the_free_gas": "The 4 functionals span 1.81 eV (9% of r²SCAN+rVV10's value), and agree on the sign.", "well_over_the_free_gas": "The 4 functionals span 0.051 eV (33% of r²SCAN+rVV10's value), and agree on the sign."}, "the_gas's_vibrations_per_cm": {"about": "Harmonic, with the sheet held still, and negative where imaginary. Those under about 100 are within the noise.", "at_the_top": [157, 264], "along_the_path": -35}, "what_zero_point_energy_would_add_to_the_top_eV": 0.026, "rates": {"about": "Passages a second through one opening, from the gas at 1 bar, by harmonic transition-state theory with no tunnelling: the prefactor times exp(−top/kT). The prefactor has the ideal gas's free energy, and its vibrations and zero-point energy, free and at the top, with the sheet held still and soft or imaginary modes taken as at least 50 cm⁻¹. It counts one saddle, however many alike there are, and assumes that the opening is empty, so it's rough, by a factor of ten or more. A method whose rate would exceed that at which the gas arrives at the channel is left out.", "at_25_C": {"the_gas's_entropy_J_per_mol_K": 170, "log10_of_arrivals_per_s": 7.9, "log10_of_the_prefactor_per_s": 5.0, "log10_of_the_rate_per_s": {"r²SCAN+rVV10": -336.8, "HSE06+D3(BJ)": -347.6, "rev-vdW-DF2": -318.2, "RPBE+D3(0)": -317.0}, "spread_in_decades": 30.6}, "at_400_C": {"the_gas's_entropy_J_per_mol_K": 187, "log10_of_arrivals_per_s": 7.7, "log10_of_the_prefactor_per_s": 5.2, "log10_of_the_rate_per_s": {"r²SCAN+rVV10": -146.2, "HSE06+D3(BJ)": -151.0, "rev-vdW-DF2": -137.9, "RPBE+D3(0)": -137.4}, "spread_in_decades": 13.6}}, "well_before_the_top": {"height_A": 3.62, "closest_contacts_A": ["Xe to C 3.86", "Xe to C 3.87", "Xe to C 3.88", "Xe to C 3.91", "Xe to C 3.92", "Xe to C 3.94"], "bader_charge_e": 0.01, "largest_move_of_a_sheet_atom_A": 0.03, "cell_moment_muB": 0}, "top_of_the_path": {"closest_contacts_A": ["Xe to C 2.04", "Xe to C 2.30"], "bader_charge_e": 0.78, "widening_A": {"C": 0.15}, "largest_move_of_a_sheet_atom_A": 2.87, "sheet_bonds_opened": ["C–C from 1.42 to 4.16 Å", "C–C from 1.42 to 4.09 Å"], "cell_moment_muB": {"r²SCAN+rVV10": 0.0, "HSE06+D3(BJ)": 2.0, "rev-vdW-DF2": 0.0, "RPBE+D3(0)": 0.0}, "largest_opposed_moments_in_the_atoms'_spheres_muB": {"r²SCAN+rVV10": [0.36, -0.23], "rev-vdW-DF2": [0.3, -0.18], "RPBE+D3(0)": [0.3, -0.19]}, "about_the_moments": "On so coarse a k-mesh a hybrid can give a sheet with little or no gap a false moment.", "energy_of_deforming_the_sheet_alone_eV": 16.07}, "path": {"about": "In r²SCAN+rVV10 on the quicker settings and the coarser mesh, with the smearing's entropy. Here energies count from the first image, in which the gas is already near the sheet, at about -0.06 eV from the free gas. The images include the saddles that were climbed. The others are only roughly relaxed, on springs, and can lie a few per cent over those. Of two humps that mirror each other only one was climbed.", "images_eV": [0.0, 0.01, 0.49, 2.08, 6.44, 13.11, 15.1, 17.39, 19.12, 19.91, 20.3, 20.19, 19.42, 17.81, 15.49, 13.8, 10.02, 1.87, 0.0, 0.0, 0.0], "saddles": [{"eV": 20.19}]}, "structures": {"about": "Cartesian positions in Å, from r²SCAN+rVV10, of the guest and then of 24 of the sheet's atoms about its way.", "cell": [[14.737, 0.0, 0.0], [-7.368, 12.762, 0.0], [0.0, 0.0, 14.0]], "empty": ["C 0.00 1.42 0.00", "C 1.23 0.71 0.01", "C -1.23 3.55 0.00", "C 0.00 2.84 0.00", "C 2.46 -2.84 0.00", "C 1.23 -0.71 0.01", "C 2.46 -1.42 0.01", "C 2.46 1.42 0.01", "C 3.68 0.71 0.01", "C 1.23 3.55 0.00", "C 2.46 2.84 0.01", "C 3.68 -0.71 0.01", "C -3.68 0.71 0.00", "C -2.46 -2.84 0.00", "C -1.23 -3.55 0.00", "C -3.68 -0.71 0.00", "C -2.46 -1.42 0.00", "C -2.46 1.42 0.00", "C -1.23 0.71 0.00", "C -2.46 2.84 -0.01", "C 0.00 -2.84 0.01", "C 1.23 -3.55 0.00", "C -1.23 -0.71 0.00", "C 0.00 -1.42 0.01"], "well_before_the_top": ["Xe -1.24 -2.24 3.61", "C 0.00 1.42 0.00", "C 1.23 0.71 0.00", "C -1.23 3.54 0.00", "C 0.00 2.84 0.00", "C 2.46 -2.84 0.00", "C 1.23 -0.71 -0.01", "C 2.46 -1.42 0.00", "C 2.46 1.42 0.00", "C 3.68 0.71 0.00", "C 1.23 3.55 0.00", "C 2.46 2.84 0.00", "C 3.68 -0.71 0.00", "C -3.68 0.71 0.00", "C -2.46 -2.84 -0.02", "C -1.23 -3.55 -0.02", "C -3.68 -0.71 -0.01", "C -2.46 -1.42 -0.02", "C -2.46 1.42 0.00", "C -1.23 0.71 -0.01", "C -2.46 2.84 0.00", "C 0.00 -2.84 -0.02", "C 1.23 -3.55 -0.01", "C -1.23 -0.71 -0.02", "C 0.00 -1.42 -0.02"], "top_of_the_path": ["Xe -0.25 -0.74 -0.75", "C 0.04 1.56 0.84", "C 1.32 0.84 0.84", "C -1.21 3.62 0.48", "C 0.03 2.96 0.75", "C 2.36 -2.75 -0.39", "C 1.37 -0.49 0.45", "C 2.44 -1.33 0.08", "C 2.55 1.52 0.82", "C 3.74 0.76 0.55", "C 1.27 3.65 0.77", "C 2.52 2.93 0.80", "C 3.70 -0.66 0.28", "C -3.57 0.68 -0.31", "C -2.55 -2.99 -0.73", "C -1.33 -3.72 -0.77", "C -3.64 -0.74 -0.69", "C -2.65 -1.68 -1.33", "C -2.37 1.44 0.12", "C -1.16 0.91 0.58", "C -2.41 2.88 0.22", "C -0.16 -3.19 -1.44", "C 1.18 -3.55 -0.81", "C -1.80 -1.73 -2.48", "C -0.69 -2.48 -2.56"]}, "run_times": ["r²SCAN+rVV10 relaxations of the perfect sheet's unit in VASP, at eight lattice constants (2 atoms): 292 s on 8 vCPUs (AMD EPYC).", "r²SCAN+rVV10 relaxation in VASP, with any trials of other spin states, 4 runs (72 to 73 atoms): 331 to 2,329 s each on 16 vCPUs (AMD EPYC, Intel Xeon).", "a search for resting places and paths, by the learned potential PET-MAD-S 1.6 (73 atoms): 1,443 s on 8 vCPUs (AMD EPYC).", "r²SCAN+rVV10 relaxation of one image across its path, in VASP, 21 runs (73 atoms): 460 to 1,909 s each on 16 vCPUs (AMD EPYC, Intel Xeon).", "r²SCAN+rVV10 search for a saddle in VASP, with the guest's vibrations and any trials of other spin states there (73 atoms): 20,191 s on 16 vCPUs (AMD EPYC).", "single points in VASP, with any trials of other spin states, by r²SCAN+rVV10, rev-vdW-DF2, RPBE+D3(0), 3 runs (72 to 73 atoms): 2,799 to 9,888 s each on 16 vCPUs (AMD EPYC, Intel Xeon).", "single points in VASP, with any trials of other spin states, by r²SCAN+rVV10, HSE06+D3(BJ), 3 runs (72 to 73 atoms): 1,619 to 6,377 s each on 32 vCPUs (AMD EPYC).", "single points in VASP, with any trials of other spin states, by r²SCAN+rVV10 (72 atoms): 4,312 s on 16 vCPUs (AMD EPYC).", "single points in VASP, with any trials of other spin states, by r²SCAN+rVV10, rev-vdW-DF2, RPBE+D3(0) (1 atoms): 174 s on 8 vCPUs (AMD EPYC).", "single points in VASP, with any trials of other spin states, by r²SCAN+rVV10, HSE06+D3(BJ) (1 atoms): 135 s on 8 vCPUs (AMD EPYC).", "single points in VASP, with any trials of other spin states, by r²SCAN+rVV10 (1 atoms): 55 s on 8 vCPUs (AMD EPYC)."]}